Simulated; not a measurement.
{"material": "amorphous Sb₅Se₉₅", "nominal_atomic_percent": {"Sb": 5.0, "Se": 95.0}, "how_its_cells_were_made": "A learned potential (a NEP) cooled 6 melts of about 99 atoms (starting temperature 1200 K) at 0.7 K/ps, under 0.3 GPa, and another, PET-MAD, annealed them. VASP, in r²SCAN+rVV10 without spin, then relaxed each glass's atoms and volume at 0 K. The melts were cooled under a load, which was chosen to bring six trial glasses near their measured densities. So fast a quench leaves more disorder than a real glass has, and the composition may really crystallise or unmix.", "cell": "Number 6 of 6. One cell's values scatter about the glass's.", "atoms_in_the_cell": {"Sb": 6, "Se": 95}, "structure": {"method": "A learned potential's quench, last relaxed in r²SCAN+rVV10 by our DFT code.", "cubic_cell_side_angstrom": 14.67, "positions_angstrom": {"Sb": [[10.28, 13.39, 12.96], [0.64, 3.64, 8.31], [13.22, 13.85, 10.59], [6.54, 9.57, 3.71], [0.46, 6.77, 10.18], [1.29, 2.48, 5.01]], "Se": [[5.96, 8.72, 13.71], [12.54, 2.41, 5.86], [4.1, 13.92, 4.0], [0.76, 6.05, 13.39], [8.61, 11.97, 1.78], [13.9, 4.08, 3.61], [7.9, 5.47, 13.93], [1.22, 14.46, 8.53], [6.41, 12.68, 1.21], [4.13, 14.46, 6.27], [2.54, 3.2, 2.81], [9.6, 0.43, 3.86], [11.51, 9.9, 0.33], [1.28, 5.34, 0.87], [13.4, 5.33, 8.86], [4.81, 5.41, 8.4], [2.31, 8.47, 4.05], [4.05, 7.49, 2.85], [6.67, 6.35, 7.2], [13.56, 9.24, 9.84], [5.88, 4.51, 2.46], [1.49, 4.8, 6.16], [0.16, 12.42, 9.12], [12.42, 12.06, 0.66], [9.45, 3.39, 1.85], [5.75, 2.6, 12.82], [9.64, 13.99, 10.53], [2.99, 10.53, 11.04], [5.44, 6.02, 4.18], [0.36, 13.35, 4.89], [0.18, 14.53, 12.53], [11.98, 10.91, 7.73], [9.03, 1.09, 1.68], [12.74, 7.5, 6.19], [5.81, 12.74, 10.3], [2.25, 4.68, 10.04], [11.8, 8.08, 10.89], [2.48, 1.01, 0.3], [4.93, 0.21, 9.61], [13.45, 3.15, 11.65], [10.03, 5.76, 13.01], [6.62, 6.84, 12.49], [3.03, 10.66, 4.57], [5.14, 10.74, 1.8], [10.7, 7.28, 7.26], [3.1, 8.23, 11.59], [10.86, 4.14, 6.29], [13.35, 8.73, 14.12], [5.64, 3.32, 9.0], [12.22, 1.0, 7.7], [2.22, 2.52, 13.21], [2.65, 10.9, 6.94], [2.46, 11.89, 14.41], [3.56, 2.07, 6.46], [11.52, 3.71, 0.72], [1.98, 7.53, 8.19], [14.17, 11.4, 3.92], [7.83, 8.17, 1.95], [8.92, 6.7, 3.46], [3.7, 13.84, 14.02], [8.6, 11.32, 13.13], [8.26, 1.24, 10.81], [1.31, 11.36, 12.43], [4.79, 2.52, 3.04], [6.71, 12.63, 13.35], [0.87, 9.45, 7.32], [8.12, 11.65, 4.04], [13.3, 5.12, 12.91], [12.17, 12.25, 2.98], [13.15, 1.33, 13.21], [6.74, 3.79, 11.06], [5.14, 9.45, 8.27], [12.12, 8.57, 4.17], [7.44, 2.8, 5.67], [4.02, 3.97, 13.61], [2.7, 0.27, 10.31], [12.16, 11.92, 11.97], [10.02, 9.45, 10.54], [7.55, 0.54, 5.02], [14.57, 6.71, 2.26], [3.66, 8.23, 13.87], [1.81, 14.29, 3.34], [0.25, 8.82, 1.18], [7.42, 12.32, 8.65], [10.37, 2.49, 11.07], [10.34, 14.35, 7.15], [9.1, 3.07, 7.33], [9.99, 4.76, 10.86], [6.14, 11.3, 6.98], [6.66, 8.91, 9.85], [11.15, 12.43, 6.09], [8.02, 7.09, 8.92], [10.05, 9.52, 7.99], [13.23, 2.63, 1.88], [11.18, 6.84, 2.88]]}}, "density": {"method": "The volume that VASP's r²SCAN+rVV10 gave after the learned potential's quench.", "known_error": "It was about 4% under the measured density in 32 chalcogenide glasses and films.", "g_per_cm3": 4.33}, "thermal_conductivity": {"method": "Calculated by the harmonic theory of Allen and Feldman, in r²SCAN+rVV10 without spin, by our plane-wave PAW DFT code. That relaxed the cell's atoms again at its volume, to 0.003 eV/Å, and found its force constants by perturbation theory, at 300 eV and Γ. They were interpolated to 4×4×4 wavevectors, with the long-ranged forces of the Born charges. A mode's diffusivity sums its couplings to the others by the heat flux, and we gave that sum's delta function a Gaussian's standard deviation of 0.33 meV, which is four spacings of the lower half of the modes. The modes have Bose–Einstein statistics, and the structure is frozen at every temperature. Anharmonicity, the long free paths of sound waves, any electrons' heat and a film's interfaces are left out.", "known_error": "It usually reads low, and it failed its check on changes. For about 35 chalcogenide glasses and films at room temperature, it gave a median of about 0.75 of the measured value, and 0.6 to 1.15 for eight in ten. Most bulk selenides read about 0.7, as did Ge₂Sb₂Te₅, the best-measured film, while one laboratory's films and two Te-rich glasses mostly read high. It followed the changes among bulk Ge–Ga–Se glasses, but among like tellurides it did worse than assuming none. Other temperatures are unchecked, and many such glasses soften or crystallise below 600 K.", "cautions": ["Some of these results are doubtful; see the notes after them."], "at_300_k_w_per_m_k": 0.128, "along_x_y_and_z_at_300_k_w_per_m_k": [0.128, 0.149, 0.108], "by_temperature_w_per_m_k": {"100 K": 0.12, "150 K": 0.125, "200 K": 0.127, "250 K": 0.128, "300 K": 0.128, "400 K": 0.129, "500 K": 0.129, "600 K": 0.129}, "notes_on_the_results": {"cautions": ["In this cell, some interpolated modes away from Γ are imaginary, and are left out."]}}, "dielectric_response": {"method": "Perturbation theory in r²SCAN+rVV10 by our DFT code, on one shifted k-point, with the ions' part from the harmonic modes at Γ. One soft mode can dominate that part in a cell.", "known_error": "These weren't checked against measurements, and defect levels in a quenched cell's gap can inflate them. In 99 chalcogenide cells the electronic constant was a median 6% above that of a method in VASP, and the static one 9%. In this cell, the program warned that the k-points may be too few for this response.", "electronic_dielectric_constant": 8.37, "static_dielectric_constant": 12.2, "mean_born_charges_e": {"Sb": 2.71, "Se": -0.17}}, "run_times": ["r²SCAN+rVV10 relaxation, perturbation theory with a field and Allen–Feldman sums in our DFT code (101 atoms): 1,575 s on 16 vCPUs (AMD EPYC)."]}